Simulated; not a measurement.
{"material": "amorphous SiO₂/largely crystalline HfO₂ with an oxide layer of 75% Al and 25% Sr", "family": "dipole layers between amorphous silica and largely crystalline hafnia", "design": {"dopant": "Al", "codopant": "Sr", "share": 25}, "added_cations_1e14_per_cm2": {"Al": 5.44, "Sr": 1.81}, "method": "Learned potentials made this structure. NEP89 quenched the two films, and PET-MAD relaxed them, and then, with every mass set to 25 u, melted the middle of the stack at 5000 K, held it at 3200 K for 4.5 ps, cooled it to 1400 K in 9 ps and then to 100 K, and relaxed it. r²SCAN at 500 eV (PAW, Γ point, dipole correction) then relaxed it for up to 12 steps, towards 0.12 eV/Å. Atoms tagged 0 stayed where the potentials put them, and those tagged 2 moved as one body. The undoped stacks' and crystalline oxides' values were calculated beforehand in the DFT code, with the same PAW files. A threshold shift is the vacuum step of a blank, which is the same stack with a layer of HfO₂, less this stack's.", "check_against_measurements": "This method missed its check: for six elements, differences between mean shifts were 0.32 V off, where 0.25 was allowed and predicting no change gives 0.44. That supports a large change's direction, and not its size. The other quantities are unchecked. Measured with Al alone, in other stacks: +40 mV for each 10¹⁴/cm² (Suarez-Segovia et al., IEEE Electron Device Letters), and +0.12 V for 0.56 nm of its oxide (Zheng et al., IEEE Transactions on Electron Devices, 2022). Measured with Sr alone, in other stacks: the most negative of five caps of unknown dose (Kirsch et al., Applied Physics Letters, 2008), whose shifts were 0.25 to 0.6 V in size (Sivasubramani et al., VLSI Symposium 2007).", "limits": "There is no silicon channel, gate metal or fixed charge, and the layer was put at the interface by hand. The potentials have no explicit long-range electrostatics. PET-MAD's energies favour large dipoles more than r²SCAN's do, so it probably exaggerates differences between layers. The slab's free faces can set its gap. The melt's height is fixed by an assumed volume for each oxide, which the added thickness mostly repeats.", "note": "This is one small glass. Its step scatters from glass to glass by 0.6 to 1.2 V, depending on the layer, so only the mean of many is a prediction. A state's shares are as the DFT code divides it among the atoms, and another division would give other shares.", "zero_of_the_shifts": "The blank only adds HfO₂ to HfO₂, which should shift nothing, yet its vacuum step lies 0.26 ± 0.05 V from that of the stack with no layer, for an unknown cause. So the zero of these shifts is unsure by about that much, and those from the blank were mostly more negative than the measured ones. This layer's mean shift is negative from the blank and positive from the stack with no layer, so the calculation doesn't show which way it moves a threshold.", "threshold_shift_of_all_cells_V": {"mean": -0.218, "standard_error": 0.081, "cells": 128, "mean_from_the_stack_with_no_layer": 0.046}, "r2SCAN": {"vacuum_step_hafnia_less_silica_eV": -1.515, "slab_gap_eV": 4.288, "highest_filled_state_shares": {"O": 0.95, "Si": 0.02, "Hf": 0.01, "Al": 0.02, "Sr": 0.0}, "lowest_empty_state_shares": {"O": 0.4, "Si": 0.0, "Hf": 0.6, "Al": 0.0, "Sr": 0.0}, "threshold_shift_V": 0.176, "largest_force_left_eV_per_angstrom": 0.09, "dopants": {"Al": {"effective_coordination_number": 4.09, "oxygen_bond_angstrom": 1.775, "share_of_its_oxygens_on_Si": 0.58, "share_of_its_oxygens_on_Hf": 0.42}, "Sr": {"effective_coordination_number": 5.64, "oxygen_bond_angstrom": 2.56, "share_of_its_oxygens_on_Si": 0.62, "share_of_its_oxygens_on_Hf": 0.54}}, "Si_O_Si_bridges": 40, "oxygens_on_one_Si": 18, "O_O_bonds": 0}, "structure_from_the_learned_potentials": {"cell_angstrom": [10.5, 10.5, 29.0], "elements": "O Si O O O O Si O O O Si O O O Si O O Si O Si O Si O O O Si O Si Si O Si Si O O O O Si O O O O O Si O O O O O Si Si Si Si O O O O O O O O Si O O Si Si Si O O Si O Si O Hf O O O Hf Hf Hf O O O Hf Hf O O O Hf Hf O O Hf O O O O Hf O O Hf Hf Hf O O O O O O Hf O Hf O O O O O Hf O Hf Hf O Hf O Hf O O O O O O Hf O Hf O O O O O Hf Hf O O O O O Al O Al Al Al O Al O Sr O O Al O O O O O Sr", "tags": "1010111101100101101110101000101111011100001000010010101001000001011011002222222111221221121211111221122211222111212121212121212122112212121112111111111111111111111", "positions_angstrom": [[1.11, 2.01, 16.133], [9.276, 6.598, 9.101], [1.533, 10.235, 10.878], [2.996, 5.014, 5.384], [5.647, 2.574, 10.719], [7.654, 9.657, 13.2], [8.651, 4.728, 15.724], [9.948, 0.095, 12.502], [1.563, 6.036, 7.115], [4.586, 4.374, 12.377], [0.851, 0.723, 11.99], [9.256, 2.443, 7.669], [2.486, 1.594, 9.109], [4.447, 2.166, 13.213], [8.118, 1.306, 7.558], [7.754, 1.305, 11.669], [3.003, 3.327, 10.772], [5.619, 5.34, 8.655], [3.726, 0.935, 11.379], [2.861, 0.355, 10.142], [6.794, 2.068, 19.214], [3.418, 9.474, 7.638], [1.179, 3.47, 13.52], [8.483, 7.932, 8.583], [4.001, 3.974, 18.092], [4.455, 5.193, 6.087], [5.246, 6.572, 5.725], [1.819, 4.564, 6.452], [4.554, 7.923, 13.846], [4.248, 5.209, 7.745], [5.386, 2.902, 18.647], [1.396, 3.395, 10.434], [0.974, 4.763, 11.212], [8.772, 6.17, 10.57], [0.328, 7.123, 9.048], [6.988, 5.321, 12.228], [8.42, 0.55, 12.922], [0.675, 2.124, 11.212], [0.644, 3.569, 8.956], [4.739, 2.2, 7.801], [10.146, 8.079, 6.674], [4.772, 8.794, 7.063], [8.334, 4.866, 11.459], [6.522, 4.073, 8.136], [7.016, 1.912, 6.524], [3.622, 9.763, 9.241], [6.17, 6.789, 8.183], [8.504, 1.3, 14.378], [5.922, 2.996, 7.045], [5.887, 7.631, 6.81], [7.186, 2.17, 10.41], [8.675, 8.676, 7.157], [1.801, 0.644, 13.356], [8.685, 10.321, 7.206], [8.078, 3.562, 10.496], [0.257, 4.085, 6.349], [2.465, 3.141, 6.973], [5.869, 8.065, 14.889], [2.119, 8.528, 7.491], [7.323, 1.287, 8.972], [10.026, 3.853, 7.802], [3.101, 0.407, 6.905], [5.366, 3.873, 5.785], [5.448, 5.611, 11.822], [0.922, 7.451, 7.554], [4.305, 2.803, 11.673], [0.682, 9.732, 15.672], [9.201, 5.213, 8.202], [0.535, 4.748, 12.78], [5.342, 5.541, 10.21], [3.167, 1.871, 7.653], [7.318, 8.254, 6.32], [9.602, 2.354, 22.086], [8.247, 9.358, 23.547], [2.996, 5.854, 23.556], [8.246, 5.854, 23.548], [9.614, 5.853, 22.079], [6.945, 4.102, 23.185], [9.614, 9.356, 22.078], [8.548, 5.336, 17.308], [4.323, 2.304, 19.85], [8.816, 2.902, 17.546], [1.7, 7.604, 23.186], [6.951, 7.605, 23.178], [9.126, 5.815, 19.807], [8.188, 0.618, 21.596], [5.797, 2.356, 23.614], [0.216, 2.17, 18.131], [7.356, 7.107, 16.42], [2.938, 4.097, 21.605], [10.101, 4.19, 15.507], [1.692, 0.606, 23.194], [9.008, 0.474, 17.628], [3.469, 0.732, 15.178], [6.275, 4.337, 18.91], [7.47, 3.644, 15.388], [7.971, 7.9, 19.567], [0.544, 2.354, 23.616], [5.467, 4.102, 21.801], [7.74, 1.822, 16.144], [2.507, 4.203, 19.493], [4.362, 5.855, 22.084], [0.218, 4.102, 21.803], [5.806, 5.86, 23.606], [3.936, 0.391, 17.827], [6.836, 9.52, 19.458], [2.95, 7.607, 21.602], [5.466, 0.608, 21.802], [4.35, 2.356, 22.093], [1.708, 2.358, 19.58], [2.911, 0.633, 19.41], [1.472, 5.924, 19.646], [5.807, 9.353, 23.608], [3.647, 9.339, 20.008], [5.477, 7.606, 21.79], [9.395, 4.629, 12.647], [6.945, 0.607, 23.185], [8.203, 8.836, 15.743], [4.361, 9.356, 22.086], [10.393, 9.38, 17.457], [2.988, 2.357, 23.574], [2.742, 7.585, 19.48], [8.189, 4.096, 21.597], [8.241, 4.011, 19.2], [0.555, 5.858, 23.61], [1.002, 8.102, 18.581], [2.996, 9.358, 23.558], [4.037, 5.865, 19.991], [0.218, 0.609, 21.803], [2.937, 0.618, 21.607], [4.977, 5.865, 18.039], [0.914, 6.13, 13.575], [1.693, 4.102, 23.192], [8.238, 2.356, 23.565], [0.713, 6.807, 16.261], [0.229, 7.605, 21.793], [4.99, 6.962, 12.571], [8.202, 7.607, 21.592], [8.037, 0.533, 19.524], [0.099, 6.198, 18.066], [9.07, 7.761, 17.848], [0.554, 9.352, 23.609], [3.581, 7.192, 17.766], [4.339, 9.432, 13.322], [1.095, 0.277, 18.385], [6.901, 9.48, 14.754], [9.382, 9.413, 19.948], [3.7, 0.558, 13.268], [1.689, 0.591, 15.215], [1.955, 6.283, 15.082], [2.505, 4.682, 15.559], [4.725, 0.846, 16.406], [0.756, 4.161, 18.115], [4.81, 4.065, 14.862], [5.8, 5.784, 16.253], [3.303, 7.272, 14.598], [1.184, 3.576, 15.262], [8.372, 6.154, 14.968], [6.265, 0.356, 15.665], [5.61, 2.34, 17.018], [6.57, 7.075, 18.385], [9.429, 2.351, 19.898], [9.849, 8.029, 14.043]]}, "structure_after_r2SCAN": {"cell_angstrom": [10.5, 10.5, 29.0], "elements": "O Si O O O O Si O O O Si O O O Si O O Si O Si O Si O O O Si O Si Si O Si Si O O O O Si O O O O O Si O O O O O Si Si Si Si O O O O O O O O Si O O Si Si Si O O Si O Si O Hf O O O Hf Hf Hf O O O Hf Hf O O O Hf Hf O O Hf O O O O Hf O O Hf Hf Hf O O O O O O Hf O Hf O O O O O Hf O Hf Hf O Hf O Hf O O O O O O Hf O Hf O O O O O Hf Hf O O O O O Al O Al Al Al O Al O Sr O O Al O O O O O Sr", "tags": "1010111101100101101110101000101111011100001000010010101001000001011011002222222111221221121211111221122211222111212121212121212122112212121112111111111111111111111", "positions_angstrom": [[0.765, 1.92, 15.949], [9.276, 6.598, 9.101], [1.382, 10.22, 10.694], [2.996, 5.014, 5.384], [5.504, 2.496, 10.625], [7.441, 9.523, 12.993], [8.232, 4.597, 15.462], [9.74, -0.017, 12.27], [1.563, 6.036, 7.115], [4.572, 4.252, 12.345], [0.645, 0.653, 11.815], [9.256, 2.443, 7.669], [2.486, 1.594, 9.109], [4.316, 2.046, 13.177], [8.118, 1.306, 7.558], [7.575, 1.297, 11.627], [2.888, 3.286, 10.828], [5.619, 5.34, 8.655], [3.586, 0.88, 11.352], [2.775, 0.321, 10.089], [6.324, 1.938, 18.999], [3.418, 9.474, 7.638], [1.072, 3.47, 13.523], [8.483, 7.932, 8.583], [3.553, 3.777, 17.779], [4.455, 5.193, 6.087], [5.246, 6.572, 5.725], [1.819, 4.564, 6.452], [4.261, 7.856, 13.743], [4.248, 5.209, 7.745], [4.918, 2.752, 18.39], [1.306, 3.376, 10.45], [0.876, 4.749, 11.206], [8.746, 6.167, 10.561], [0.328, 7.123, 9.048], [6.896, 5.418, 12.161], [8.236, 0.414, 12.77], [0.5, 2.106, 11.14], [0.644, 3.569, 8.956], [4.739, 2.2, 7.801], [10.146, 8.079, 6.674], [4.772, 8.794, 7.063], [8.215, 4.866, 11.414], [6.522, 4.073, 8.136], [7.016, 1.912, 6.524], [3.622, 9.763, 9.241], [6.17, 6.789, 8.183], [8.294, 1.102, 14.248], [5.922, 2.996, 7.045], [5.887, 7.631, 6.81], [7.064, 2.166, 10.366], [8.675, 8.676, 7.157], [1.563, 0.583, 13.181], [8.685, 10.321, 7.206], [7.921, 3.573, 10.467], [0.257, 4.085, 6.349], [2.465, 3.141, 6.973], [5.604, 7.99, 14.752], [2.119, 8.528, 7.491], [7.323, 1.287, 8.972], [10.026, 3.853, 7.802], [3.101, 0.407, 6.905], [5.366, 3.873, 5.785], [5.329, 5.555, 11.801], [0.922, 7.451, 7.554], [4.213, 2.703, 11.642], [0.327, 9.636, 15.36], [9.201, 5.213, 8.202], [0.399, 4.717, 12.755], [5.251, 5.501, 10.188], [3.167, 1.871, 7.653], [7.318, 8.254, 6.32], [9.059, 2.166, 21.791], [7.704, 9.17, 23.252], [2.453, 5.666, 23.262], [7.704, 5.666, 23.253], [9.072, 5.665, 21.784], [6.402, 3.914, 22.891], [9.072, 9.167, 21.783], [8.067, 5.159, 17.054], [3.824, 2.17, 19.573], [8.372, 2.746, 17.294], [1.157, 7.416, 22.892], [6.409, 7.417, 22.883], [8.65, 5.621, 19.541], [7.645, 0.43, 21.301], [5.254, 2.168, 23.32], [-0.241, 1.943, 17.878], [6.933, 6.968, 16.182], [2.396, 3.908, 21.31], [9.711, 4.116, 15.296], [1.149, 0.418, 22.899], [8.627, 0.314, 17.358], [3.127, 0.624, 15.025], [5.787, 4.197, 18.638], [7.091, 3.494, 15.076], [7.437, 7.753, 19.29], [0.002, 2.166, 23.321], [4.924, 3.914, 21.507], [7.351, 1.709, 15.886], [2.032, 4.004, 19.18], [3.82, 5.666, 21.789], [-0.324, 3.914, 21.508], [5.264, 5.671, 23.311], [3.601, 0.24, 17.623], [6.341, 9.385, 19.072], [2.408, 7.418, 21.307], [4.923, 0.42, 21.507], [3.807, 2.168, 21.798], [1.232, 2.158, 19.298], [2.436, 0.434, 19.106], [0.974, 5.715, 19.386], [5.265, 9.165, 23.313], [3.133, 9.138, 19.714], [4.934, 7.418, 21.495], [9.266, 4.562, 12.587], [6.402, 0.419, 22.89], [7.96, 8.704, 15.548], [3.819, 9.168, 21.791], [9.938, 9.133, 17.066], [2.445, 2.169, 23.28], [2.215, 7.395, 19.194], [7.646, 3.907, 21.302], [7.734, 3.826, 18.941], [0.012, 5.67, 23.315], [0.453, 7.926, 18.398], [2.453, 9.169, 23.263], [3.532, 5.681, 19.682], [-0.324, 0.421, 21.508], [2.394, 0.43, 21.312], [4.477, 5.717, 17.732], [0.705, 6.121, 13.517], [1.151, 3.913, 22.898], [7.696, 2.168, 23.27], [0.195, 6.886, 16.081], [-0.314, 7.417, 21.498], [4.715, 6.854, 12.52], [7.659, 7.418, 21.298], [7.573, 0.365, 19.22], [-0.406, 6.017, 17.854], [8.558, 7.563, 17.626], [0.012, 9.164, 23.314], [3.014, 6.989, 17.45], [4.101, 9.354, 13.187], [0.667, 0.053, 18.046], [6.673, 9.376, 14.552], [8.845, 9.242, 19.693], [3.467, 0.479, 13.178], [1.343, 0.51, 15.013], [1.62, 6.37, 15.085], [2.076, 4.762, 15.624], [4.405, 0.674, 16.211], [0.313, 3.973, 17.81], [4.276, 3.891, 14.777], [5.357, 5.65, 15.974], [2.991, 7.295, 14.522], [0.833, 3.576, 15.267], [7.962, 6.033, 14.739], [5.94, 0.202, 15.448], [5.227, 2.195, 16.774], [6.045, 6.914, 18.118], [8.943, 2.161, 19.628], [9.48, 7.835, 13.753]]}, "run_times": ["melt and quench of 2 cells with the learned potential PET-MAD, 64 runs (163 atoms): 3,071 to 5,896 s each on 4 vCPUs (AMD EPYC, Intel Xeon).", "r²SCAN relaxation, 128 runs (163 atoms): 116 to 960 s each on 16 vCPUs (AMD EPYC, Intel Xeon).", "HSE06 single point, 4 runs (163 atoms): 497 to 855 s each on 16 vCPUs (AMD EPYC, Intel Xeon)."]}